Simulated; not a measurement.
{"formula": "Ca3Fe2Si3O12", "space_group": "Ia-3d", "property": "the elastic constants, and the bulk, shear and Young's moduli", "method": {"name": "small strains, starting from the crystal as relaxed in RPBE", "program": "our DFT code", "run_in": "RPBE", "as_run": ["Our DFT code strained the relaxed crystal, in RPBE."], "in_general": "The cell is strained slightly along each independent direction, its atoms are relaxed, and the elastic constants are read from the stresses, in the ground state's own method and magnetic order. The moduli are Hill's means for a dense polycrystal at 0 K. They say how a perfect crystal gives at first, and nothing of when it yields or breaks. Our DFT code, VASP or ABINIT gives the forces and stresses, and our own scripts fit the constants to them. Outside our DFT code they also relax the atoms, and they correct VASP's stress for its cutoff."}, "notes": ["Our DFT code strained the relaxed crystal, in RPBE."], "structure": {"cell": {"a": 12.321}, "sites": [["Ca", "24c", 0.125, 0, 0.25], ["Fe", "16a", 0, 0, 0], ["Si", "24d", 0.375, 0, 0.25], ["O", "96h", 0.0394, 0.0479, 0.6563]], "relaxed_in": "RPBE", "starting_structure": "a measured one from the Crystallography Open Database"}, "values": {"bulk_modulus_in_GPa": 123, "shear_modulus_in_GPa": 69, "Young's_modulus_in_GPa": 175}, "notes_on_the_results": {"notes": ["Elastic constants in GPa (atoms relaxed under strains of about 1%): C₁₁ = 219, C₁₂ = 74.4, C₄₄ = 67.4.", "A polycrystal, by Hill's mean: bulk modulus 123 GPa, shear modulus 69.3 GPa, Young's modulus 175 GPa, Poisson's ratio 0.26."]}, "run_times": {"this_calculation": ["Our DFT code, RPBE relaxation in a fixed cell for the elastic constants, 3 runs (160 atoms, 3×3×3 k-mesh, spin-polarised): from 3.2 min (5 steps) to 6.6 min (6 steps) on 16 vCPUs (AMD EPYC), summing to 16 min."]}}